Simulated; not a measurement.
{"formula": "Tl3SrCd2F9", "space_group": "P-3m1", "property": "band gap", "method": {"name": "HSE06, without phonons or spin–orbit coupling, but for the values that name the coupling", "program": "dft", "known_error": "In our tests on ten halides of Tl or Pb, HSE06 without spin–orbit coupling missed the measured gap by 0.3 eV on average, either way."}, "notes": ["The change that spin–orbit coupling makes to the gap is from HSE06 made self-consistent with it.", "In our tests on five halides of Tl or Pb, HSE06's gap with the coupling was 0.4 to 1.0 eV narrower than the measured one."], "structure": {"cell": {"a": 6.294, "c": 8.096}, "sites": [["Tl", "1a", 0, 0, 0], ["Tl", "2d", "1/3", "2/3", 0.2678], ["Sr", "1b", 0, 0, 0.5], ["Cd", "2d", "1/3", "2/3", 0.8327], ["F", "3e", 0.5, 0, 0], ["F", "6i", 0.163, 0.837, 0.6943]], "relaxed_in": "r²SCAN", "starting_structure": "a calculated one from the Alexandria database"}, "values": {"band_gap_eV": 5.37, "gap_type": "indirect", "valence_top_at": "H", "conduction_bottom_at": "L", "least_direct_gap_eV": 5.43, "least_direct_gap_at": "L", "band_gap_with_spin_orbit_eV": 5.2, "least_direct_gap_with_spin_orbit_eV": 5.26}, "ground_state": {"method": "r²SCAN", "program": "dft", "energy_above_hull_meV_per_atom": 47, "band_gap_eV": 4.57, "band_gap_with_spin_orbit_eV": 4.38, "magnetic_order": "none"}, "run_times": {"this_property": ["HSE06 single point with band energies, 2 runs (15 atoms, 18 k-points): 14 s (bands at 1 k-point) and 15 s (bands at 2 k-points) on 16 vCPUs (Intel Xeon).", "HSE06+SOC single point with band energies (15 atoms, 18 k-points, bands at 1 k-point): 1.8 min on 16 vCPUs (Intel Xeon).", "Together these used 36 vCPU-minutes."]}}